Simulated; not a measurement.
{"formula": "C12H32Br2CoO10", "space_group": "P-1", "property": "refractive index and optical absorption", "method": {"name": "r²SCAN+rVV10 by independent particles, moved to HSE06's gap, without excitons, local fields, phonons or spin–orbit coupling", "program": "dft", "known_error": "We have no test on magnets, and in our tests on 54 other crystals with direct gaps over 1.2 eV, it missed the refractive index measured below the gap by 3% on average."}, "notes": ["The onsets share the error of HSE06's gap. In our tests on 44 magnetic insulators of 3d metals, HSE06 missed the measured gap, mostly an edge of absorption, by 0.7 eV on average, and was usually too wide.", "The remaining notes are on the crystal's structure and ground state.", "Without a U, the gap in r²SCAN+rVV10 of a compound with moments on an open d shell can be several times too narrow.", "r²SCAN+rVV10 can choose the wrong magnetic order, or give one to a crystal that really has none."], "caution": "Some of these results are doubtful; see the notes after them.", "structure": {"cell": {"a": 6.369, "b": 8.738, "c": 9.543, "alpha": 103.33, "beta": 100.04, "gamma": 91.41}, "sites": [["Co", "1a", 0, 0, 0], ["H", "2i", 0.0085, 0.8408, 0.198], ["H", "2i", 0.0849, 0.583, 0.3444], ["H", "2i", 0.1543, 0.2566, 0.9329], ["H", "2i", 0.1192, 0.7877, 0.7781], ["H", "2i", 0.1799, 0.1702, 0.4716], ["H", "2i", 0.1454, 0.5648, 0.9138], ["H", "2i", 0.2077, 0.8697, 0.5836], ["H", "2i", 0.2431, 0.4145, 0.3366], ["H", "2i", 0.2673, 0.4443, 0.6039], ["H", "2i", 0.3101, 0.153, 0.6494], ["H", "2i", 0.326, 0.8978, 0.8606], ["H", "2i", 0.3359, 0.914, 0.4436], ["H", "2i", 0.3525, 0.629, 0.5748], ["H", "2i", 0.3542, 0.5879, 0.1627], ["H", "2i", 0.3839, 0.6074, 0.8512], ["H", "2i", 0.4082, 0.7619, 0.1029], ["C", "2i", 0.1288, 0.4834, 0.3932], ["C", "2i", 0.1791, 0.1062, 0.5577], ["C", "2i", 0.1966, 0.9327, 0.4962], ["C", "2i", 0.2169, 0.5427, 0.555], ["C", "2i", 0.3176, 0.5539, 0.9286], ["C", "2i", 0.4247, 0.635, 0.0827], ["O", "2i", 0.0143, 0.8684, 0.3855], ["O", "2i", 0.0185, 0.1933, 0.9094], ["O", "2i", 0.0567, 0.6211, 0.6273], ["O", "2i", 0.1718, 0.8816, 0.8558], ["O", "2i", 0.3515, 0.3889, 0.897], ["Br", "2i", 0.3454, 0.1129, 0.1934]], "relaxed_in": "r²SCAN+rVV10", "starting_structure": "a measured one from the Crystallography Open Database"}, "values": {"refractive_index_at_long_wavelengths": 1.53, "electronic_permittivity": 2.33, "refractive_index_at_589_nm": 1.54, "refractive_index_at_589_nm_by_polarisation": {"at 36° from b": 1.51, "at 48° from c": 1.54, "at 19° from a": 1.56}, "birefringence_at_long_wavelengths": 0.05, "birefringence_at_589_nm": 0.052, "abbe_number": 79, "onset_of_direct_absorption_at_1_per_μm_eV": 6.47, "onset_above_band_gap_eV": 1.6, "onset_of_direct_absorption_at_10_per_μm_eV": 8.1, "direct_absorption_at_589_nm_per_μm": 0, "efficiency_of_an_ideal_solar_cell_0.5_μm_thick_by_direct_absorption_percent": 0.0}, "ground_state": {"method": "r²SCAN+rVV10", "program": "dft", "energy_above_hull_meV_per_atom": 158, "magnetic_order": "antiferromagnetic"}, "notes_on_the_results": {"notes": ["Every transition is moved up by 2.93 eV, which makes the least direct gap 4.87 eV, as in HSE06. That is also its band gap.", "The transition across r²SCAN+rVV10's least direct gap is forbidden or nearly so: its Kane energy 2|p|²/m is under 0.01 eV. No transition at that point up to 3.0 eV higher has a mean Kane energy of 1 eV.", "Direct absorption that is under 1 per μm, but can still matter in a thick piece, begins at the least direct gap of 4.87 eV.", "Some polarisation reaches 1 per μm at 6.25 eV, and each has done so by 7.48 eV. But they don't all reach it at once until 7.71 eV.", "Up to 12 eV, the mean ε₂, smoothed by 0.1 eV, has a peak of 0.79 at 8.4 eV.", "The shift exceeds the gap that it corrects, so the strength of the absorption near the edge is uncertain. Where that absorption is strong, the index is uncertain too, even at long wavelengths. In a magnet one shift for all transitions is crude, and those within an ion's own shell, which colour many such crystals, are missing.", "The remaining notes are on the crystal's structure and ground state.", "Its volume ends 6% smaller than in the measured structure from which it began. The calculation leaves out thermal and zero-point expansion."]}, "run_times": {"this_property": ["HSE06 single point with band energies (114 atoms, 8 k-points, bands at 4 k-points, spin-polarised): 4.2 min on 32 vCPUs (Intel Xeon).", "r²SCAN+rVV10 single point with independent-particle optics (114 atoms, 48 k-points, 438 bands, k·p interpolation between the k-points, spin-polarised): 7.7 min on 16 vCPUs (Intel Xeon).", "r²SCAN+rVV10 single point with independent-particle optics (114 atoms, 48 k-points, 1 k-point for the optics, 153 empty bands, spin-polarised): 5.9 min on 16 vCPUs (Intel Xeon).", "Together these used 5.9 vCPU-hours."]}}